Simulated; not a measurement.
{"formula": "TaFeNi14", "space_group": "P4/mmm", "property": "plasma frequency and Fermi velocity", "method": {"name": "r²SCAN", "program": "The DFT code and BoltzTraP2 26.3.1", "known_error": "In our tests on 28 metals, its plasma frequencies missed the measured ones by 13% in the median and were mostly too high, most of all in the magnets Fe and FeSn, at 1.7 and 2.6 times the measured."}, "notes": ["BoltzTraP2 interpolated the bands from 280 irreducible k-points. The sums over the Fermi surface are at 300 K, without spin–orbit coupling. The plasma frequency is Drude's, unscreened. All electrons are taken to have one mean free path λ, which isn't calculated. Correlations that make electrons heavier are left out.", "These are the figures of the magnetic order that is given, and can change much with that order.", "The remaining notes are on the crystal's structure and ground state.", "r²SCAN puts the magnetic metals Cr, Fe and Co too low in energy beside many of their compounds, so one that has been made can seem unstable, most of all where that element is among its competing phases.", "r²SCAN can give a metal moments that are too large, or that the real one lacks, and can choose the wrong order."], "structure": {"cell": {"a": 5.008, "c": 7.028}, "sites": [["Ta", "1a", 0, 0, 0], ["Fe", "1c", 0.5, 0.5, 0], ["Ni", "1b", 0, 0, 0.5], ["Ni", "1d", 0.5, 0.5, 0.5], ["Ni", "2e", 0, 0.5, 0.5], ["Ni", "2f", 0, 0.5, 0], ["Ni", "8r", 0.2531, 0.2531, 0.2556]], "relaxed_in": "r²SCAN", "starting_structure": "a calculated one from the Alexandria database"}, "values": {"plasma_frequency_eV": 3.31, "rms_fermi_velocity_1e5_m_per_s": 2.01, "resistivity_times_mean_free_path_1e-16_ohm_m2": 12.9, "lowest_plasma_frequency_eV": 2.74, "highest_plasma_frequency_eV": 3.56, "resistivity_times_mean_free_path_along_best_axis_1e-16_ohm_m2": 12.0, "resistivity_times_mean_free_path_along_worst_axis_1e-16_ohm_m2": 15.3, "spin_polarisation_of_current_percent": 47}, "ground_state": {"method": "r²SCAN", "program": "dft", "energy_above_hull_meV_per_atom": 48, "magnetic_order": "ferromagnetic"}, "notes_on_the_results": {"notes": ["The plasma frequency is 3.56 eV in the ab plane and 2.74 along c, with a root mean square of 3.31.", "The resistivity times λ is 12.0 × 10⁻¹⁶ Ω m² in the ab plane and 15.3 along c, with a harmonic mean of 12.9.", "The mean plasma frequency is 2.83 eV for the majority spin and 1.71 eV for the minority spin, which add in squares. In these sums the two spins have 0.16 and 0.98 states per eV and atom, with root-mean-square velocities of 4.62 and 1.12 × 10⁵ m/s. With one relaxation time, the current's spin polarisation is 47%, in favour of the majority spin."]}, "run_times": {"this_property": ["r²SCAN single point with band energies, 8 runs (16 atoms, 1,210 k-points, spin-polarised): from 50 s to 2.7 min (both of those: bands at 160 k-points) on 16 vCPUs, summing to 13 min.", "BoltzTraP2, band interpolation and Boltzmann transport, 3 runs (16 atoms, 25 bands): from 10 s (54 irreducible k-points) to 12 s (280 irreducible k-points) on 4 vCPUs (AMD EPYC), summing to 34 s.", "Together these used 3.6 vCPU-hours."]}}